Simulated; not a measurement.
{"formula": "Ag5Al", "space_group": "P-62m", "property": "plasma frequency and Fermi velocity", "method": {"name": "r²SCAN", "program": "The DFT code and BoltzTraP2 26.3.1", "known_error": "In our tests on 28 metals, its plasma frequencies missed the measured ones by 13% in the median and were mostly too high, most of all in the magnets Fe and FeSn, at 1.7 and 2.6 times the measured."}, "notes": ["BoltzTraP2 interpolated the bands from 168 irreducible k-points. The sums over the Fermi surface are at 300 K, without spin–orbit coupling. The plasma frequency is Drude's, unscreened. All electrons are taken to have one mean free path λ, which isn't calculated. Correlations that make electrons heavier are left out."], "values": {"plasma_frequency_eV": 7.67, "rms_fermi_velocity_1e5_m_per_s": 12.9, "resistivity_times_mean_free_path_1e-16_ohm_m2": 10.9, "lowest_plasma_frequency_eV": 7.2, "highest_plasma_frequency_eV": 8.53, "resistivity_times_mean_free_path_along_best_axis_1e-16_ohm_m2": 9.1, "resistivity_times_mean_free_path_along_worst_axis_1e-16_ohm_m2": 12.0}, "structure": {"cell": {"a": 4.968, "c": 4.726}, "sites": [["Ag", "2c", "1/3", "2/3", 0], ["Ag", "3g", 0.3259, 0, 0.5], ["Al", "1a", 0, 0, 0]], "relaxed_in": "r²SCAN", "starting_structure": "a calculated one, made by putting other elements into a structure from the Materials Project or the Crystallography Open Database and relaxing it with the learned potential PET-OMat"}, "ground_state": {"method": "r²SCAN", "program": "dft", "energy_above_hull_meV_per_atom": 24, "magnetic_order": "none"}, "notes_on_the_results": {"notes": ["The plasma frequency is 7.20 eV in the ab plane and 8.53 along c, with a root mean square of 7.67. On their own k-mesh, these sums have 0.23 states per eV and atom at the Fermi level.", "The resistivity times λ is 12.0 × 10⁻¹⁶ Ω m² in the ab plane and 9.10 along c, with a harmonic mean of 10.9."]}, "run_times": {"this_property": ["r²SCAN single point with band energies, 3 runs (6 atoms, 576 k-points): from 11 s (bands at 84 k-points) to 25 s (bands at 320 k-points) on 4 vCPUs (AMD EPYC), summing to 50 s.", "BoltzTraP2, band interpolation and Boltzmann transport, 2 runs (6 atoms, 4 bands): 8 s (84 irreducible k-points) and 8 s (168 irreducible k-points) on 4 vCPUs (AMD EPYC).", "Together these used 4.4 vCPU-minutes."]}}